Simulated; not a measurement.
{"formula": "InTiF5", "space_group": "Immm", "property": "band gap", "method": {"name": "HSE06, without phonons or spin–orbit coupling, but for the values that name the coupling", "program": "dft", "known_error": "We have no test on such crystals, and in our tests on other compounds of early transition metals HSE06 was usually wider than the measured gap, mostly an edge of absorption, by 0.4 to 1.0 eV."}, "notes": ["Coordinates of k are in the reciprocal axes of the conventional cell."], "values": {"band_gap_eV": 2.38, "gap_type": "indirect", "valence_top_at": "zone-boundary point k = (0.5, 0, 0.5)", "conduction_bottom_at": "zone-boundary point k = (0, 0.5, 0.5)", "least_direct_gap_eV": 3.03, "least_direct_gap_at": "zone-boundary point k = (0.5, 0, 0.5)", "band_gap_with_spin_orbit_eV": 2.38}, "structure": {"cell": {"a": 3.913, "b": 7.67, "c": 8.95}, "sites": [["In", "2a", 0, 0, 0], ["Ti", "2c", 0.5, 0.5, 0], ["F", "2d", 0.5, 0, 0.5], ["F", "4h", 0, 0.2421, 0.5], ["F", "4i", 0, 0, 0.2949]], "relaxed_in": "r²SCAN+U (U = 1.4 eV on Ti)", "starting_structure": "a calculated one from the Alexandria database"}, "ground_state": {"method": "r²SCAN+U", "program": "dft", "energy_above_hull_meV_per_atom": 85, "band_gap_eV": 1.69, "magnetic_order": "none"}, "notes_on_the_results": {"notes": ["Spin–orbit coupling doesn't change the gap in r²SCAN on this structure, and so is taken not to change HSE06's.", "The remaining notes are on the crystal's structure and ground state.", "The crystal's relaxation began in space group Imm2 with 7 atoms in the primitive cell, and ended within 0.03 Å of the higher symmetry of space group Immm."]}, "run_times": {"this_property": ["HSE06 single point with band energies (7 atoms, 81 k-points, bands at 6 k-points): 17 s on 16 vCPUs (AMD EPYC).", "r²SCAN single point, 2 runs (7 atoms): 6 s (81 k-points) and 11 s (320 k-points) on 4 vCPUs (AMD EPYC).", "r²SCAN single point with band energies, 3 runs (7 atoms, 81 k-points): from 9 s (bands at 34 k-points) to 14 s (bands at 102 k-points) on 4 vCPUs (AMD EPYC), summing to 33 s.", "r²SCAN+SOC single point with band energies (7 atoms, 81 k-points, with a search for the band edges over many further k-points): 6 s on 16 vCPUs (AMD EPYC).", "Together these used 9.5 vCPU-minutes.", "Of these, the runs added for a hybrid functional (methods run: HSE06) used 4.5 vCPU-minutes.", "Of these, the runs added for a study of the band edges with spin–orbit coupling (methods run: r²SCAN, r²SCAN+SOC) used 4.9 vCPU-minutes.", "A calculation may also rest on runs that weren't added for it."]}}